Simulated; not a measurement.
{"formula": "CaGd2O4", "space_group": "Pnma", "property": "infrared spectrum", "method": {"name": "r²SCAN, from the harmonic vibrations at Γ and the Born charges, with those charges from Berry phases, and with the electronic permittivity in HSE06", "program": "dft", "known_error": "In our tests of r²SCAN on 200 measured infrared and Raman lines of 41 crystals, half of the frequencies were within 1.6% and nine in ten within 7%, soft ones worst, but no intensity was compared with a measurement; none of those tests was on a magnet."}, "notes": ["By symmetry, the optical modes are 14Ag + 7B1g + 14B2g + 7B3g, seen in Raman spectra alone; 13B1u + 6B2u + 13B3u, seen in infrared spectra alone; and 7Au, seen in neither.", "Only a few kinds of bond are examined in naming a mode's motion, so it may also stretch others.", "The lines are at their harmonic, transverse frequencies. Stability away from Γ wasn't calculated. Intensities are areas, averaged over directions and for a mole of the formula as it's written. A relative one has the largest as 100, and is null where symmetry forbids the line. Brackets give the direction of the field that is absorbed. Only the main shares of the kinetic energy are given.", "The remaining notes are on the crystal's structure and ground state.", "The gap in r²SCAN is typically 20 to 30% too narrow, by our tests.", "r²SCAN can choose the wrong magnetic order, or give one to a crystal that really has none."], "caution": "Some of these results are doubtful; see the notes after them.", "structure": {"cell": {"a": 9.758, "b": 3.44, "c": 11.807}, "sites": [["Ca", "4c", 0.2537, 0.25, 0.1467], ["Gd", "4c", 0.0646, 0.25, 0.8828], ["Gd", "4c", 0.0984, 0.25, 0.3919], ["O", "4c", 0.0182, 0.25, 0.2101], ["O", "4c", 0.0661, 0.25, 0.5868], ["O", "4c", 0.2728, 0.25, 0.8055], ["O", "4c", 0.3519, 0.25, 0.5109]], "relaxed_in": "r²SCAN", "starting_structure": "a calculated one from the Alexandria database"}, "values": {"infrared_active_lines": 32, "strongest_line_cm-1": 224, "its_intensity_km_per_mol": 1176, "total_intensity_km_per_mol": 5888, "highest_polar_longitudinal_frequency_cm-1": 631, "lines": [{"frequency_cm-1": 57, "symmetry": "B3u (∥ a)", "relative_intensity": 2, "raman_active": false, "kinetic_energy": "Gd 79%, O 21%"}, {"frequency_cm-1": 58, "symmetry": "Ag", "relative_intensity": null, "raman_active": true, "kinetic_energy": "Gd 84%"}, {"frequency_cm-1": 60, "symmetry": "Au", "relative_intensity": null, "raman_active": false, "kinetic_energy": "Gd 84%"}, {"frequency_cm-1": 68, "symmetry": "B1g", "relative_intensity": null, "raman_active": true, "kinetic_energy": "Ca 65%, Gd 32%"}, {"frequency_cm-1": 77, "symmetry": "B2u (∥ b)", "relative_intensity": 4, "raman_active": false, "kinetic_energy": "Gd 54%, Ca 44%"}, {"frequency_cm-1": 77, "symmetry": "Au", "relative_intensity": null, "raman_active": false, "kinetic_energy": "Gd 85%"}, {"frequency_cm-1": 77, "symmetry": "B1u (∥ c)", "relative_intensity": 1, "raman_active": false, "kinetic_energy": "Gd 71%, Ca 17%"}, {"frequency_cm-1": 79, "symmetry": "B1g", "relative_intensity": null, "raman_active": true, "kinetic_energy": "Gd 89%"}, {"frequency_cm-1": 84, "symmetry": "B3g", "relative_intensity": null, "raman_active": true, "kinetic_energy": "Ca 53%, Gd 45%"}, {"frequency_cm-1": 86, "symmetry": "B2g", "relative_intensity": null, "raman_active": true, "kinetic_energy": "Gd 72%, Ca 18%"}, {"frequency_cm-1": 89, "symmetry": "B3g", "relative_intensity": null, "raman_active": true, "kinetic_energy": "Gd 63%, Ca 34%"}, {"frequency_cm-1": 92, "symmetry": "Au", "relative_intensity": null, "raman_active": false, "kinetic_energy": "Ca 86%"}, {"frequency_cm-1": 94, "symmetry": "B1u (∥ c)", "relative_intensity": 0, "raman_active": false, "kinetic_energy": "Gd 87%"}, {"frequency_cm-1": 104, "symmetry": "B2u (∥ b)", "relative_intensity": 6, "raman_active": false, "kinetic_energy": "Gd 51%, Ca 46%"}, {"frequency_cm-1": 105, "symmetry": "B3u (∥ a)", "relative_intensity": 1, "raman_active": false, "kinetic_energy": "Gd 74%, Ca 16%"}, {"frequency_cm-1": 106, "symmetry": "B3g", "relative_intensity": null, "raman_active": true, "kinetic_energy": "Gd 83%"}, {"frequency_cm-1": 112, "symmetry": "B2g", "relative_intensity": null, "raman_active": true, "kinetic_energy": "Gd 91%"}, {"frequency_cm-1": 119, "symmetry": "Ag", "relative_intensity": null, "raman_active": true, "kinetic_energy": "Gd 49%, Ca 40%"}, {"frequency_cm-1": 120, "symmetry": "B1g", "relative_intensity": null, "raman_active": true, "kinetic_energy": "Gd 69%, Ca 30%"}, {"frequency_cm-1": 123, "symmetry": "B1u (∥ c)", "relative_intensity": 5, "raman_active": false, "kinetic_energy": "Gd 79%, O 19%"}, {"frequency_cm-1": 130, "symmetry": "Ag", "relative_intensity": null, "raman_active": true, "kinetic_energy": "Gd 81%"}, {"frequency_cm-1": 142, "symmetry": "B3u (∥ a)", "relative_intensity": 2, "raman_active": false, "kinetic_energy": "Gd 78%"}, {"frequency_cm-1": 149, "symmetry": "B2g", "relative_intensity": null, "raman_active": true, "kinetic_energy": "Gd 60%, O 30%"}, {"frequency_cm-1": 150, "symmetry": "Ag", "relative_intensity": null, "raman_active": true, "kinetic_energy": "Gd 80%, O 18%"}, {"frequency_cm-1": 160, "symmetry": "B3u (∥ a)", "relative_intensity": 22, "raman_active": false, "kinetic_energy": "O 47%, Ca 30%, Gd 23%"}, {"frequency_cm-1": 173, "symmetry": "B2g", "relative_intensity": null, "raman_active": true, "kinetic_energy": "Gd 57%, O 39%"}, {"frequency_cm-1": 176, "symmetry": "B2g", "relative_intensity": null, "raman_active": true, "kinetic_energy": "Gd 74%, O 16%"}, {"frequency_cm-1": 177, "symmetry": "Ag", "relative_intensity": null, "raman_active": true, "kinetic_energy": "O 46%, Ca 29%, Gd 26%"}, {"frequency_cm-1": 197, "symmetry": "B1u (∥ c)", "relative_intensity": 27, "raman_active": false, "kinetic_energy": "Ca 66%, O 22%"}, {"frequency_cm-1": 208, "symmetry": "Ag", "relative_intensity": null, "raman_active": true, "kinetic_energy": "O 61%, Ca 22%, Gd 17%"}, {"frequency_cm-1": 214, "symmetry": "B3u (∥ a)", "relative_intensity": 38, "raman_active": false, "kinetic_energy": "Ca 61%, O 33%"}, {"frequency_cm-1": 215, "symmetry": "B1u (∥ c)", "relative_intensity": 1, "raman_active": false, "kinetic_energy": "O 88%"}, {"frequency_cm-1": 220, "symmetry": "B2g", "relative_intensity": null, "raman_active": true, "kinetic_energy": "Ca 70%, O 18%"}, {"frequency_cm-1": 223, "symmetry": "Au", "relative_intensity": null, "raman_active": false, "kinetic_energy": "O 92%", "motion": "stretches Gd–O"}, {"frequency_cm-1": 224, "symmetry": "B2u (∥ b)", "relative_intensity": 100, "raman_active": false, "kinetic_energy": "O 89%", "motion": "stretches Gd–O"}, {"frequency_cm-1": 234, "symmetry": "B3u (∥ a)", "relative_intensity": 27, "raman_active": false, "kinetic_energy": "O 70%, Ca 21%"}, {"frequency_cm-1": 237, "symmetry": "B1u (∥ c)", "relative_intensity": 20, "raman_active": false, "kinetic_energy": "Ca 68%, O 27%"}, {"frequency_cm-1": 240, "symmetry": "B2u (∥ b)", "relative_intensity": 44, "raman_active": false, "kinetic_energy": "O 94%", "motion": "stretches Gd–O"}, {"frequency_cm-1": 245, "symmetry": "Au", "relative_intensity": null, "raman_active": false, "kinetic_energy": "O 93%", "motion": "stretches Gd–O"}, {"frequency_cm-1": 245, "symmetry": "B3u (∥ a)", "relative_intensity": 29, "raman_active": false, "kinetic_energy": "O 46%, Ca 29%, Gd 25%"}, {"frequency_cm-1": 245, "symmetry": "B1g", "relative_intensity": null, "raman_active": true, "kinetic_energy": "O 95%", "motion": "stretches Gd–O"}, {"frequency_cm-1": 250, "symmetry": "B2g", "relative_intensity": null, "raman_active": true, "kinetic_energy": "Ca 66%, O 27%"}, {"frequency_cm-1": 251, "symmetry": "B1u (∥ c)", "relative_intensity": 14, "raman_active": false, "kinetic_energy": "O 76%, Gd 19%", "motion": "stretches Gd–O"}, {"frequency_cm-1": 251, "symmetry": "B3g", "relative_intensity": null, "raman_active": true, "kinetic_energy": "O 98%", "motion": "stretches Gd–O"}, {"frequency_cm-1": 255, "symmetry": "Ag", "relative_intensity": null, "raman_active": true, "kinetic_energy": "Ca 50%, Gd 26%, O 24%"}, {"frequency_cm-1": 267, "symmetry": "Ag", "relative_intensity": null, "raman_active": true, "kinetic_energy": "O 60%, Ca 25%, Gd 15%"}, {"frequency_cm-1": 270, "symmetry": "B1u (∥ c)", "relative_intensity": 74, "raman_active": false, "kinetic_energy": "O 65%, Gd 23%", "motion": "stretches Gd–O"}, {"frequency_cm-1": 272, "symmetry": "B3g", "relative_intensity": null, "raman_active": true, "kinetic_energy": "O 98%", "motion": "stretches Gd–O"}, {"frequency_cm-1": 275, "symmetry": "B2g", "relative_intensity": null, "raman_active": true, "kinetic_energy": "O 87%", "motion": "stretches Gd–O"}, {"frequency_cm-1": 278, "symmetry": "B1g", "relative_intensity": null, "raman_active": true, "kinetic_energy": "O 98%", "motion": "stretches Gd–O"}, {"frequency_cm-1": 293, "symmetry": "B3u (∥ a)", "relative_intensity": 5, "raman_active": false, "kinetic_energy": "O 76%"}, {"frequency_cm-1": 302, "symmetry": "Au", "relative_intensity": null, "raman_active": false, "kinetic_energy": "O 99%", "motion": "stretches Gd–O"}, {"frequency_cm-1": 306, "symmetry": "B2u (∥ b)", "relative_intensity": 3, "raman_active": false, "kinetic_energy": "O 100%", "motion": "stretches Gd–O"}, {"frequency_cm-1": 316, "symmetry": "Ag", "relative_intensity": null, "raman_active": true, "kinetic_energy": "O 88%", "motion": "stretches Gd–O"}, {"frequency_cm-1": 326, "symmetry": "B1g", "relative_intensity": null, "raman_active": true, "kinetic_energy": "O 100%", "motion": "stretches Gd–O"}, {"frequency_cm-1": 327, "symmetry": "B3g", "relative_intensity": null, "raman_active": true, "kinetic_energy": "O 100%", "motion": "stretches Gd–O"}, {"frequency_cm-1": 335, "symmetry": "B2g", "relative_intensity": null, "raman_active": true, "kinetic_energy": "O 95%", "motion": "stretches Gd–O"}, {"frequency_cm-1": 336, "symmetry": "B1u (∥ c)", "relative_intensity": 2, "raman_active": false, "kinetic_energy": "O 84%", "motion": "stretches Gd–O"}, {"frequency_cm-1": 347, "symmetry": "B3u (∥ a)", "relative_intensity": 1, "raman_active": false, "kinetic_energy": "O 89%", "motion": "stretches Gd–O"}, {"frequency_cm-1": 367, "symmetry": "Ag", "relative_intensity": null, "raman_active": true, "kinetic_energy": "O 89%", "motion": "stretches Gd–O"}, {"frequency_cm-1": 383, "symmetry": "B2g", "relative_intensity": null, "raman_active": true, "kinetic_energy": "O 98%", "motion": "stretches Gd–O"}, {"frequency_cm-1": 413, "symmetry": "Ag", "relative_intensity": null, "raman_active": true, "kinetic_energy": "O 96%", "motion": "stretches Gd–O"}, {"frequency_cm-1": 421, "symmetry": "B2g", "relative_intensity": null, "raman_active": true, "kinetic_energy": "O 97%", "motion": "stretches Gd–O"}, {"frequency_cm-1": 422, "symmetry": "Ag", "relative_intensity": null, "raman_active": true, "kinetic_energy": "O 95%", "motion": "stretches Gd–O"}, {"frequency_cm-1": 435, "symmetry": "B3u (∥ a)", "relative_intensity": 31, "raman_active": false, "kinetic_energy": "O 97%", "motion": "stretches Gd–O"}, {"frequency_cm-1": 436, "symmetry": "B1u (∥ c)", "relative_intensity": 7, "raman_active": false, "kinetic_energy": "O 98%", "motion": "stretches Gd–O"}, {"frequency_cm-1": 451, "symmetry": "B1u (∥ c)", "relative_intensity": 0, "raman_active": false, "kinetic_energy": "O 93%", "motion": "stretches Gd–O"}, {"frequency_cm-1": 456, "symmetry": "Ag", "relative_intensity": null, "raman_active": true, "kinetic_energy": "O 99%", "motion": "stretches Gd–O"}, {"frequency_cm-1": 457, "symmetry": "B3g", "relative_intensity": null, "raman_active": true, "kinetic_energy": "O 96%", "motion": "stretches Gd–O"}, {"frequency_cm-1": 458, "symmetry": "B1g", "relative_intensity": null, "raman_active": true, "kinetic_energy": "O 96%", "motion": "stretches Gd–O"}, {"frequency_cm-1": 459, "symmetry": "Au", "relative_intensity": null, "raman_active": false, "kinetic_energy": "O 97%", "motion": "stretches Gd–O"}, {"frequency_cm-1": 460, "symmetry": "B2u (∥ b)", "relative_intensity": 21, "raman_active": false, "kinetic_energy": "O 97%", "motion": "stretches Gd–O"}, {"frequency_cm-1": 470, "symmetry": "B2g", "relative_intensity": null, "raman_active": true, "kinetic_energy": "O 91%"}, {"frequency_cm-1": 472, "symmetry": "B3u (∥ a)", "relative_intensity": 0, "raman_active": false, "kinetic_energy": "O 93%", "motion": "stretches Gd–O"}, {"frequency_cm-1": 516, "symmetry": "B3u (∥ a)", "relative_intensity": 0, "raman_active": false, "kinetic_energy": "O 90%", "motion": "stretches Gd–O"}, {"frequency_cm-1": 541, "symmetry": "B1u (∥ c)", "relative_intensity": 4, "raman_active": false, "kinetic_energy": "O 96%", "motion": "stretches Gd–O"}, {"frequency_cm-1": 563, "symmetry": "B2g", "relative_intensity": null, "raman_active": true, "kinetic_energy": "O 92%", "motion": "stretches Gd–O"}, {"frequency_cm-1": 590, "symmetry": "B3u (∥ a)", "relative_intensity": 0, "raman_active": false, "kinetic_energy": "O 99%", "motion": "stretches Gd–O"}, {"frequency_cm-1": 597, "symmetry": "B1u (∥ c)", "relative_intensity": 6, "raman_active": false, "kinetic_energy": "O 96%", "motion": "stretches Gd–O"}, {"frequency_cm-1": 608, "symmetry": "Ag", "relative_intensity": null, "raman_active": true, "kinetic_energy": "O 97%", "motion": "stretches Gd–O"}, {"frequency_cm-1": 620, "symmetry": "B2g", "relative_intensity": null, "raman_active": true, "kinetic_energy": "O 94%", "motion": "stretches Gd–O"}]}, "ground_state": {"method": "r²SCAN", "program": "dft", "energy_above_hull_meV_per_atom": 75, "magnetic_order": "antiferromagnetic"}, "notes_on_the_results": {"notes": ["Those differ slightly, which adds to the error of any difference between the runs, and can by itself fail a check.", "The field's k-mesh was a little too coarse. So HSE06's response is corrected by half of the change that PBEsol shows from that mesh to a converged one, since HSE06's electronic permittivity changed by about that share in our tests. Uncorrected, the mean electronic permittivity is 3.89. In our tests HSE06's electronic permittivity was 5% below the measured one in MnO, and 7 to 25% below PBEsol+U's in four oxides.", "The Born charges, as means over directions and each element's atoms, are 2.49 for Ca, 3.86 for Gd and −2.55 for O. A line's dipole needn't follow from the mean Born charges, since their principal values run from −3.30 to −1.76 for O."]}, "run_times": {"this_property": ["r²SCAN finite-difference Γ-point phonons with their ground state (28 atoms, 24 k-points, spin-polarised): 30 min on 16 vCPUs (Intel Xeon).", "r²SCAN single point with Berry-phase polarisation, 29 runs (28 atoms, 42 k-points, spin-polarised): 15 to 77 s each on 16 vCPUs, summing to 18 min.", "HSE06 single point (28 atoms, 6 k-points, spin-polarised): 99 s on 16 vCPUs (Intel Xeon).", "HSE06 DFPT permittivity and Born charges with their ground state (28 atoms, 6 k-points, spin-polarised): 31 min on 16 vCPUs (Intel Xeon).", "PBEsol single point (28 atoms, 24 k-points, spin-polarised): 43 s on 4 vCPUs (AMD EPYC).", "PBEsol single point (28 atoms, 96 k-points, spin-polarised): 23 s on 16 vCPUs (Intel Xeon).", "PBEsol single point with band energies, 2 runs (28 atoms, 96 k-points, spin-polarised): 26 s (bands at 15 k-points) and 2.5 min (bands at 66 k-points) on 16 vCPUs.", "PBEsol DFPT permittivity and Born charges with their ground state (28 atoms, 6 k-points, spin-polarised): 2.2 min on 16 vCPUs (Intel Xeon).", "PBEsol DFPT permittivity and Born charges with their ground state (28 atoms, 24 k-points, further k-points of its own for the field's response, spin-polarised): 2.1 min on 16 vCPUs (Intel Xeon).", "Together these used 24 vCPU-hours."]}}